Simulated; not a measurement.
{"formula": "C3H9Cl3MnN2O2", "space_group": "Pca2_1", "property": "refractive index and optical absorption", "method": {"name": "r²SCAN+U+rVV10 by independent particles, moved to HSE06's gap, without excitons, local fields, phonons or spin–orbit coupling", "program": "dft", "known_error": "We have no test on magnets, and in our tests on 54 other crystals with direct gaps over 1.2 eV, it missed the refractive index measured below the gap by 3% on average."}, "notes": ["In a magnet one shift for all transitions is crude, and those within an ion's own shell, which colour many such crystals, are missing. Local fields would lower the index and the absorption most for light polarised perpendicular to its chains.", "The onsets share the error of HSE06's gap. We have no test on such salts of divalent manganese, and in our tests on ten ionic halides without moments, to which it gave 4 to 6 eV, HSE06 was 1.1 to 2.6 eV narrower than the measured band gap.", "Coordinates of k are in the reciprocal axes of the conventional cell.", "The remaining notes are on the crystal's structure and ground state.", "In our tests on oxides of divalent Mn or Ni, the gap in r²SCAN with a U was mostly too narrow, by up to 1.8 eV.", "r²SCAN+U+rVV10 can choose the wrong magnetic order, or give one to a crystal that really has none."], "values": {"refractive_index_at_long_wavelengths": 1.64, "electronic_permittivity": 2.7, "refractive_index_at_589_nm": 1.66, "refractive_index_at_589_nm_by_polarisation": {"along a": 1.66, "along b": 1.68, "along c": 1.65}, "birefringence_at_long_wavelengths": 0.034, "birefringence_at_589_nm": 0.037, "abbe_number": 45, "onset_of_direct_absorption_at_1_per_μm_eV": 5.29, "onset_above_band_gap_eV": 0.06, "onset_of_direct_absorption_at_10_per_μm_eV": 6.28, "direct_absorption_at_589_nm_per_μm": 0, "efficiency_of_an_ideal_solar_cell_0.5_μm_thick_by_direct_absorption_percent": 0.0}, "structure": {"cell": {"a": 11.466, "b": 9.199, "c": 9.003}, "sites": [["N", "4a", 0.0391, 0.058, 0], ["N", "4a", 0.1176, 0.8587, 0.072], ["H", "4a", -0.017, 0.1304, 0.9508], ["H", "4a", 0.0331, 0.1485, 0.4317], ["H", "4a", 0.1264, 0.6643, 0.6477], ["H", "4a", 0.13, 0.7495, 0.0859], ["H", "4a", 0.1424, 0.3503, 0.5102], ["H", "4a", 0.1553, 0.2078, 0.1076], ["H", "4a", 0.1887, 0.6606, 0.8019], ["H", "4a", 0.2031, 0.3474, 0.354], ["H", "4a", 0.2571, 0.9491, 0.2025], ["Mn", "4a", 0.0023, 0.5176, 0.3266], ["C", "4a", 0.0312, 0.9141, 0.9917], ["C", "4a", 0.1326, 0.096, 0.0873], ["C", "4a", 0.1825, 0.9694, 0.133], ["O", "4a", 0.1119, 0.6608, 0.7548], ["O", "4a", 0.1268, 0.3528, 0.4031], ["Cl", "4a", 0.103, 0.5038, 0.0757], ["Cl", "4a", 0.1374, 0.2919, 0.7423], ["Cl", "4a", 0.1473, 0.7084, 0.4138]], "relaxed_in": "r²SCAN+U+rVV10 (U = 1.7 eV on Mn)", "starting_structure": "a measured one from the Crystallography Open Database"}, "ground_state": {"method": "r²SCAN+U+rVV10", "program": "dft", "energy_above_hull_meV_per_atom": 128, "magnetic_order": "antiferromagnetic"}, "notes_on_the_results": {"notes": ["Every transition is moved up by 1.07 eV, which makes the least direct gap 5.26 eV, as in HSE06. The band gap in HSE06 is 5.23 eV, and without phonons nothing is absorbed between the two.", "The transition across r²SCAN+U+rVV10's least direct gap, at the zone-boundary point k = (0, 0.5, 0), is weak: its Kane energy 2|p|²/m is 0.04 eV, as a mean over polarisations (0.01 along a, 0.08 along b and 0.02 along c). That is summed over the 2 transitions within about 0.03 eV of the lowest. The first transition at that point whose mean Kane energy is 1 eV or more lies 1.91 eV higher.", "Some polarisation reaches 1 per μm at 5.26 eV, and at 5.34 eV all of them do, a spread of 0.08 eV. By axis, it is first reached at 5.34 eV along a, 5.26 eV along b and 5.33 eV along c.", "Up to 12 eV, the mean ε₂, smoothed by 0.1 eV, has peaks of 1.7 at 6.5 eV, 2.6 at 7.4 eV, 2.6 at 8.7 eV and 2.6 at 9.5 eV."]}, "run_times": {"this_property": ["HSE06 single point with band energies (80 atoms, 4 k-points, bands at 4 k-points, spin-polarised): 64 s on 32 vCPUs (AMD EPYC).", "r²SCAN+U+rVV10 single point with independent-particle optics (80 atoms, 54 k-points, 392 bands, k·p interpolation between the k-points, spin-polarised): 5.8 min on 16 vCPUs (AMD EPYC).", "r²SCAN+U+rVV10 single point with independent-particle optics (80 atoms, 54 k-points, 1 k-point for the optics, 148 empty bands, spin-polarised): 6.5 min on 16 vCPUs (AMD EPYC).", "Together these used 3.9 vCPU-hours."]}}